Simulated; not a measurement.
{"title": "A matched pair for the selective deposition of Ru: Ru(EtCp)₂, with aniline as the inhibitor, on O-covered W and on SiOCH", "precursor": "Ru(EtCp)₂ [bis(ethylcyclopentadienyl)ruthenium]", "inhibitor": "aniline", "series": ["Selective deposition: Ru(EtCp)₂ [bis(ethylcyclopentadienyl)ruthenium], after aniline, on two surfaces. The first is each member in turn, and the second is methylated amorphous SiO₂ (a model of SiOCH), with 2.8 Si–CH₃ and 1.4 OH per nm²"], "method": "Plane-wave PAW DFT, on periodic slabs. Learned potentials quenched any glass and proposed the poses and paths, and r²SCAN+rVV10 refined the lowest, so it gives the structures, bond lengths and charges. The other functionals' energies are single points on those structures, with hybrids only where the slab has a gap. A lower pose or path may exist, and only a few sorts of first reaction were searched. On a layer those were up to three sorts at what is left of the surface, and one attack on the inhibitor.", "known_errors": "Such calculations failed our test of whether they predict a measured selectivity. A kinetic rule, which we fixed beforehand, turned their energies into a call of growth on one surface, on the other, or with no selectivity. It was right for 22 of 50 published cases (44%), where always saying “no selectivity” is right for 25. Of the 25 selective cases it got 6 and had 3 backwards, and it called 9 of the other 25 selective. Where all the functionals agreed it was right for 19 of 38. On 24 further cases it got 11, as does that same guess. This tests the slabs, the energies and that rule together, and says nothing of any one energy's accuracy. The simpler comparisons of rates that are given here weren't tested themselves, and neither they nor the methods' agreement should be read as a forecast of whether or where a film grows. Each surface is one small, ideal patch, which is taken to stay as it is. A rate is that of the most reactive site that was found, however scarce, so a face with few such sites can seem as reactive as one with many. Steps, grain boundaries, dirt, later reactions, the precursor's decomposition in the gas and the growth of nuclei are left out, so a ratio of first steps' rates isn't a film's selectivity. This method's transition states missed our check against measurements: r²SCAN+rVV10 put 18 of 19, mostly of small molecules on silicon and metals, lower against the gas than experiments do, and was off by 0.38 eV on average (76% of their mean size, or 3.7 decades in a rate at 250 °C), and rev-vdW-DF2 by 0.30 eV (59%). A second check judged r²SCAN+rVV10's mean errors by pass marks that we fixed beforehand. Its measurements are mostly of small molecules, and its desorptions mostly of weakly bound ones, near 200 K. The 55 free-energy barriers to desorption from metals were 22% off, mostly too high, which passes, but is no better than guessing one value for all (rev-vdW-DF2 was 30% off, mostly too low, and misses). Without Au and Ag r²SCAN+rVV10's error is 32%, which would miss. The 31 on bare oxides and graphite were 18% off, which passes (rev-vdW-DF2 was 29% off, and misses). The 20 prefactors of desorption were 1.5 decades off, mostly too high, which only just passes, but is no better than guessing one value for all. The 16 free-energy barriers to a first reaction on metals were 26% off, mostly too low, which misses (rev-vdW-DF2 was 26% off, mostly too low, and misses). The 14 free-energy barriers to a layer's decomposition on metals were 51% off, mostly too high, which misses, and is no better than guessing one value for all (rev-vdW-DF2 was 50% off, and misses). The worst was four times too high, in a perfect layer that left its fragments no free site, and 3 more layers gave no value. The 10 chances that a precursor reacts at a collision were 4.2 decades off, too high in 8, which misses, and is no better than guessing one value for all (rev-vdW-DF2 was 4.0 decades off, too high in 8, and misses). About half of those references are our estimates from the dose that saturates a face, whereas the calculation is for its best site. The 12 chances that H₂ or CH₄ reacts at a collision with a metal were 1.6 decades off, too high in 12, which passes (rev-vdW-DF2 was 1.0 decades off, too high in 10, and passes). The 43 full layers' densities were 27% off, which misses. On metals the outcome was right for 42 of 43 molecules that react on heating, and 18 of 27 that leave whole, which misses. Another 5 of its slowest cases hadn't ended. No rate was checked for a precursor of Mo, Ru or Hf, on a native oxide, or for any precursor on a layer. The SiOCH slab may not be in its lowest form. ", "definitions": "Energies are electronic ones, in eV, with no zero-point term. A binding energy, a top and a reaction energy count from the surface and the molecule apart, and are negative where they lie lower. A reaction's top is its highest saddle, or what stands in for one, and its products may lie higher still. Its barrier is that top above the whole molecule's bound state, as it's given. No barrier was searched between that state and the gas or a path's start, so the desorption barrier is taken as the binding's size. A reaction's values are those of the site where its path was followed, and its product may lie lower at another. A table of the fastest reaction's rates takes each method's own fastest at each temperature. But on a layer each reaction's way in from the gas was followed too, and gives the top where it's the harder step. A star marks what is bound to the surface, and ·H a molecule or ligand that has taken up a hydrogen.", "rates": {"about": "Rates are by transition-state theory, from each named method's energies on r²SCAN+rVV10's structures, with a value for each temperature. The spread is the range of the methods' logarithms. rev-vdW-DF2 and optB88-vdW are close kin, so their agreement shows little. Gases are ideal, with their translation, rigid rotation, symmetry number and spin. Calculated vibrations are r²SCAN+rVV10's harmonic ones, of the whole molecule and of the surface's light atoms that it engages. A small imaginary one counts as real, and any under 50 cm⁻¹ is raised to that. Estimated vibrations come from a rule of ours, which turns a gas's rigid motions into soft vibrations and is fitted to calculated ones, so their prefactors are only typical ones. On 919 calculated states, most of them outside that fit, it misses the free energy's thermal part by 12% on average (about 13-fold in a rate at 280 °C), and by far more with bulky ligands, so it's shifted to match a like calculated state where there is one. For a bulky precursor that is bonded or reacting on an insulator's layer, that shift instead comes from fits of ours to how tightly its structure is held, made on about 4,000 calculated states. With each face left out in turn, they miss those states' thermal part by 5% on average (about threefold in a rate at 250 °C). They're less sure in the most crowded states, and at a top that is no saddle. On a conductor's layer the same fits are used, and are less sure, since they were made on insulators. They're corrected there by half of their mean miss on the clean face, for that precursor or else for others. Every site is taken to cover 0.2 nm², to match the calculated one, to ignore its neighbours and to trap each molecule that strikes it while it's empty. Desorption follows from that by detailed balance. “At once” marks a constant over kT/h, about 10¹³ s⁻¹, where this theory fails and no spread is given. A reaction's rate is how fast an unreacted site is converted for good, if that were its only reaction. A product can fall back until its by-product leaves, or until a further step uses it up, which is assumed to take a second. Only the time that a site spends unreacted is counted, so a rate can exceed that step's. An H atom that splits off an arriving molecule on a metal is assumed not to return. The rate includes the wait for a molecule, so it can't exceed the collisions, and methods that all reach that limit may still differ on the barrier. Tunnelling, other conformers and a weakly bound molecule's free gliding are left out, so the spread isn't the whole error. These are single steps on an ideal face, and not rates of growth.", "celsius": [150, 250, 350], "pressures_Pa": {"precursor": 10, "inhibitor": 100}}, "surfaces": {"O-covered W": {"is": "W(110), with half a layer of O in threefold hollows (2×1)", "work_function_eV": {"r²SCAN+rVV10": 5.13}}, "SiOCH": {"is": "methylated amorphous SiO₂ (a model of SiOCH), with 2.8 Si–CH₃ and 1.4 OH per nm²", "note": "This is one patch of 1.5 nm² of one glass, whose sites differ from each other and from other patches'. It has strained small rings, and hollows about 5 Å deep. Its methyls are all on top, where a real low-k film also has them inside, and often pores.", "slab's_band_edges_from_the_vacuum_eV": {"r²SCAN+rVV10": {"highest_filled": -7.73, "lowest_empty": -1.43}, "HSE06-D3(BJ)": {"highest_filled": -8.57, "lowest_empty": -1.24}}}}, "precursor_on_the_clean_surfaces": {"O-covered W": {"cell": "1.13 nm², 72 atoms before the gas, 3×3 k-points and 540 eV", "whole_molecule": {"held_by": "no bond or hydrogen bond, going by distances", "shortest_distances_Å": {"its H to the face's W": 2.67}, "bader_charge_of_the_bound_molecule_e": 0.07, "binding_energy_eV": {"r²SCAN+rVV10": -1.05, "rev-vdW-DF2": -0.85, "optB88-vdW": -1.07, "spread": "0.22 eV (21%)"}, "vibrations": "calculated", "desorption": {"log10_prefactor_per_second_at_250_C": 17.2, "log10_rate_constant_per_second": {"r²SCAN+rVV10": [5.8, 8.0, 9.4], "rev-vdW-DF2": [8.1, 9.9, 11.0], "optB88-vdW": [5.4, 7.7, 9.2], "spread": [2.7, 2.2, 1.8]}}}, "fastest_reaction_by_r²SCAN+rVV10_at_250_C": {"equation": "Ru(EtCp)₂ → C₁₄H₁₇Ru* + H*, by C–H scission, on the face's metal atoms", "doubts": ["Some of these results are doubtful; see the notes after them."], "sort": "scission of one of its C–H bonds on the face's metal atoms", "lengths_at_its_top_Å": {"C–H, parting": 1.47}, "bader_charge_of_the_gas's_atoms_at_its_end_e": -0.69, "barrier_eV": {"r²SCAN+rVV10": 0.55, "rev-vdW-DF2": 0.59, "optB88-vdW": 0.67, "spread": "0.12 eV (22%)"}, "top_eV": {"r²SCAN+rVV10": -0.49, "rev-vdW-DF2": -0.26, "optB88-vdW": -0.4, "spread": "0.23 eV (47%)"}, "reaction_energy_eV": {"r²SCAN+rVV10": -1.48, "rev-vdW-DF2": -1.13, "optB88-vdW": -1.26, "spread": "0.35 eV (24%)"}, "vibrations": "calculated", "log10_prefactor_per_second_at_250_C": 12.4, "notes_on_the_results": {"doubts": ["By r²SCAN+rVV10 at 250 °C its H could return within a second, so its rate holds only if that H is carried off."]}}, "log10_rate_of_the_fastest_reaction_per_site_per_second": {"r²SCAN+rVV10": [4.2, 3.9, 3.4], "rev-vdW-DF2": [2.8, 2.1, 1.6], "optB88-vdW": [4.0, 3.4, 2.8], "spread": [1.4, 1.8, 1.8]}, "other_reactions": [{"equation": "Ru(EtCp)₂ → C₁₄H₁₇Ru* + H*, by C–H scission, with the H going to the face's O", "r²SCAN+rVV10": {"reaction_energy_eV": -0.87}, "notes_on_the_results": {"doubts": ["At 250 °C its product mostly falls back."]}}, {"equation": "Ru(EtCp)₂ → Ru(EtCp)* + EtCp*", "doubts": ["Some of these results are doubtful; see the notes after them."], "r²SCAN+rVV10": {"top_eV": 0.23, "reaction_energy_eV": -1.91}, "notes_on_the_results": {"doubts": ["One of its bonds parts where no saddle was located, so its saddle is that of another stage.", "Its reaction energy is that of a lower form of the product, to which no way was calculated."]}}]}, "SiOCH": {"cell": "1.45 nm², 109 atoms before the gas, 1×1 k-points and 540 eV", "whole_molecule": {"held_by": "no bond or hydrogen bond, going by distances", "shortest_distances_Å": {"its C to the face's H": 2.1}, "bader_charge_of_the_bound_molecule_e": 0.03, "binding_energy_eV": {"r²SCAN+rVV10": -0.84, "rev-vdW-DF2": -0.77, "optB88-vdW": -1.1, "HSE06-D3(BJ)": -0.97, "ωB97M-V": -0.9, "spread": "0.33 eV (39%)"}, "vibrations": "calculated", "desorption": {"log10_prefactor_per_second_at_250_C": 17.3, "log10_rate_constant_per_second": {"r²SCAN+rVV10": [8.6, 10.3, 11.4], "rev-vdW-DF2": [9.3, 10.9, 11.9], "optB88-vdW": [5.5, 7.8, 9.3], "HSE06-D3(BJ)": [7.0, 9.0, 10.3], "ωB97M-V": [7.8, 9.6, 10.8], "spread": [3.8, 3.1, 2.6]}}}, "fastest_reaction_by_r²SCAN+rVV10_at_250_C": {"equation": "O–H* + Ru(EtCp)₂ → O–Ru(EtCp)* + EtCpH", "doubts": ["Some of these results are doubtful; see the notes after them."], "sort": "exchange of its EtCp with the face's O–H", "lengths_at_its_top_Å": {"O–H, parting": 1.24, "H–C, forming": 1.35, "Ru–O, forming": 2.17}, "barrier_eV": {"r²SCAN+rVV10": 2.02, "rev-vdW-DF2": 1.98, "optB88-vdW": 1.91, "HSE06-D3(BJ)": 2.21, "ωB97M-V": 2.35, "spread": "0.44 eV (22%)"}, "top_eV": {"r²SCAN+rVV10": 1.18, "rev-vdW-DF2": 1.2, "optB88-vdW": 0.81, "HSE06-D3(BJ)": 1.24, "ωB97M-V": 1.44, "spread": "0.63 eV (53%)"}, "reaction_energy_with_the_by_product_in_the_gas_eV": {"r²SCAN+rVV10": 1.98, "rev-vdW-DF2": 1.89, "optB88-vdW": 1.57, "HSE06-D3(BJ)": 1.96, "ωB97M-V": 2.02, "spread": "0.45 eV (23%)"}, "desorption_barrier_of_the_by_product_eV": {"r²SCAN+rVV10": 1.73, "rev-vdW-DF2": 1.62, "optB88-vdW": 1.71, "HSE06-D3(BJ)": 1.57, "ωB97M-V": 1.57, "spread": "0.16 eV (9%)"}, "vibrations": "calculated", "log10_prefactor_per_second_at_250_C": 12.2, "notes_on_the_results": {"doubts": ["A stretch of its way has no located saddle, and a higher one may lie there."]}}, "log10_rate_of_the_fastest_reaction_per_site_per_second": {"r²SCAN+rVV10": [-18.6, -14.5, -11.5], "rev-vdW-DF2": [-17.8, -13.6, -10.9], "optB88-vdW": [-13.9, -10.6, -8.3], "HSE06-D3(BJ)": [-18.7, -14.3, -11.4], "ωB97M-V": [-19.5, -15.1, -12.5], "spread": [5.6, 4.5, 4.2]}}}, "inhibitor_on_the_clean_surfaces": {"O-covered W": {"cell": "1.13 nm², 72 atoms before the gas, 3×3 k-points and 540 eV", "whole_molecule": {"held_by": "1 bond between its N and the face's W", "shortest_distances_Å": {"its N to the face's W": 2.38}, "its_most_stretched_bond": "N–C, by 4%", "bader_charge_of_the_bound_molecule_e": 0.15, "binding_energy_eV": {"r²SCAN+rVV10": -1.35, "rev-vdW-DF2": -1.18, "optB88-vdW": -1.31, "spread": "0.17 eV (13%)"}, "vibrations": "calculated", "desorption": {"log10_prefactor_per_second_at_250_C": 18.0, "log10_rate_constant_per_second": {"r²SCAN+rVV10": [3.4, 6.2, 8.1], "rev-vdW-DF2": [5.4, 7.9, 9.5], "optB88-vdW": [3.9, 6.6, 8.4], "spread": [2.0, 1.7, 1.4]}}}, "fastest_reaction_by_r²SCAN+rVV10_at_250_C": {"equation": "aniline → NHPh* + H*, by N–H scission, with the H going to the face's O", "doubts": ["Some of these results are doubtful; see the notes after them."], "sort": "scission of its N–H bond at the face's O", "lengths_at_its_top_Å": {"N–H, parting": 1.47, "H–O, forming": 1.08}, "bader_charge_of_the_gas's_atoms_at_its_end_e": 0.17, "barrier_eV": {"r²SCAN+rVV10": 0.92, "rev-vdW-DF2": 0.88, "optB88-vdW": 0.91, "spread": "0.04 eV (4%)"}, "top_eV": {"r²SCAN+rVV10": -0.44, "rev-vdW-DF2": -0.31, "optB88-vdW": -0.4, "spread": "0.13 eV (30%)"}, "vibrations": "calculated and estimated", "log10_prefactor_per_second_at_250_C": 12.6, "notes_on_the_results": {"doubts": ["By r²SCAN+rVV10 at 250 °C its H could return within a second, so its rate holds only if that H is carried off.", "Its reaction energy is that of a lower form of the product, to which no way was calculated."]}}, "log10_rate_of_the_fastest_reaction_per_site_per_second": {"r²SCAN+rVV10": [3.4, 4.3, 3.6], "rev-vdW-DF2": [3.6, 3.1, 2.6], "optB88-vdW": [3.5, 3.9, 3.3], "spread": [0.2, 1.2, 1.0]}, "other_reactions": [{"equation": "aniline → C₆H₆N* + H*, by C–H scission, on the face's metal atoms", "doubts": ["Some of these results are doubtful; see the notes after them."], "notes_on_the_results": {"doubts": ["Its reaction energy is that of a lower form of the product, to which no way was calculated."]}}, {"equation": "aniline → NHPh* + H*, by N–H scission, on the face's metal atoms", "r²SCAN+rVV10": {"top_eV": -0.25}}, {"equation": "aniline → C₆H₆N* + H*, by C–H scission, with the H going to the face's O", "r²SCAN+rVV10": {"top_eV": -0.14}, "notes_on_the_results": {"doubts": ["At 250 °C its product mostly falls back."]}}]}, "SiOCH": {"cell": "1.45 nm², 109 atoms before the gas, 1×1 k-points and 540 eV", "whole_molecule": {"held_by": "1 hydrogen bond between its N and the face's H and 1 hydrogen bond between its H and the face's O", "shortest_distances_Å": {"its N to the face's H": 1.87, "its H to the face's O": 2.24}, "bader_charge_of_the_bound_molecule_e": 0.06, "binding_energy_eV": {"r²SCAN+rVV10": -0.93, "rev-vdW-DF2": -0.91, "optB88-vdW": -1.13, "HSE06-D3(BJ)": -1.05, "ωB97M-V": -0.98, "spread": "0.22 eV (24%)"}, "vibrations": "calculated", "desorption": {"log10_prefactor_per_second_at_250_C": 17.6, "log10_rate_constant_per_second": {"r²SCAN+rVV10": [7.8, 9.7, 10.9], "rev-vdW-DF2": [8.1, 9.9, 11.1], "optB88-vdW": [5.4, 7.8, 9.3], "HSE06-D3(BJ)": [6.3, 8.5, 9.9], "ωB97M-V": [7.2, 9.2, 10.5], "spread": [2.7, 2.1, 1.8]}}}, "fastest_reaction_by_r²SCAN+rVV10_at_250_C": {"equation": "aniline → NHPh* + H*, by N–H scission, opening one of the face's Si–O bonds", "doubts": ["Some of these results are doubtful; see the notes after them."], "sort": "scission of its N–H bond", "lengths_at_its_top_Å": {"N–H, parting": 1.48, "O–Si, parting": 1.95, "H–O, forming": 1.08, "N–Si, forming": 1.84}, "bader_charge_of_the_gas's_atoms_at_its_end_e": -0.11, "barrier_eV": {"r²SCAN+rVV10": 1.51, "rev-vdW-DF2": 1.56, "optB88-vdW": 1.6, "HSE06-D3(BJ)": 1.48, "ωB97M-V": 1.52, "spread": "0.12 eV (8%)"}, "top_eV": {"r²SCAN+rVV10": 0.58, "rev-vdW-DF2": 0.65, "optB88-vdW": 0.48, "HSE06-D3(BJ)": 0.43, "ωB97M-V": 0.53, "spread": "0.22 eV (38%)"}, "vibrations": "calculated", "log10_prefactor_per_second_at_250_C": 12.2, "notes_on_the_results": {"doubts": ["By r²SCAN+rVV10 at 250 °C its product mostly falls back, so its rate rests on the assumed further step, and would be higher if that is quicker."]}}, "log10_rate_of_the_fastest_reaction_per_site_per_second": {"r²SCAN+rVV10": [-7.3, -8.1, -7.2], "rev-vdW-DF2": [-9.6, -8.7, -7.4], "optB88-vdW": [-7.5, -7.0, -5.9], "HSE06-D3(BJ)": [-6.1, -7.3, -6.7], "ωB97M-V": [-6.7, -7.5, -7.1], "spread": [3.5, 1.7, 1.5]}, "other_reactions": [{"equation": "OH* + aniline → NHPh* + H₂O", "r²SCAN+rVV10": {"reaction_energy_with_the_by_product_in_the_gas_eV": 0.24}}]}}, "inhibitor_layers": {"O-covered W": {"form": "a layer of C₆H₆N from aniline, held by N–W bonds (aniline → C₆H₆N* + ½ H₂)", "molecules_in_the_cell": 6, "molecules_per_nm2": 3.5, "height_Å": 4.8, "bonds_to_the_face": {"N–W": {"for_each_molecule": 2.0, "mean_Å": 2.19}}, "share_of_the_face_hidden_from_above": 0.97, "widest_opening_from_above_Å": 0.4, "widest_opening_with_one_missing_Å": 4.4, "energy_of_adding_the_first_eV": {"r²SCAN+rVV10": -1.37, "rev-vdW-DF2": -1.18, "optB88-vdW": -1.26, "spread": "0.19 eV (14%)"}}, "SiOCH": {"form": "a layer of C₆H₆N and H from aniline, held by N–Si bonds, in which each molecule has opened one of the face's own bonds (aniline → C₆H₆N* + H*)", "doubts": ["Some of these results are doubtful; see the notes after them."], "height_Å": 5.3, "bonds_to_the_face": {"N–Si": {"for_each_molecule": 1.0, "mean_Å": 1.73}}, "hydrogen_bonds": {"the face's O–H to its N": {"for_each_molecule": 0.2, "mean_Å": 1.81}}, "share_of_the_face_hidden_from_above": 0.88, "widest_opening_from_above_Å": 2.2, "widest_opening_with_one_missing_Å": 3.1, "face's_protons_left_in_the_cell": {"O–H": 8}, "energy_of_adding_the_first_eV": {"r²SCAN+rVV10": -0.95, "rev-vdW-DF2": -0.88, "optB88-vdW": -1.04, "HSE06-D3(BJ)": -1.04, "ωB97M-V": -0.98, "spread": "0.16 eV (17%)"}, "notes_on_the_results": {"doubts": ["By r²SCAN+rVV10 this form wouldn't be taken up in 100 s at 100 Pa and then stay for a second, between 100 and 300 °C, so the layer may not form.", "Its first molecule's energy is -0.95 eV in r²SCAN+rVV10, where the separate calculation of its reactions on the clean face gave -0.54, at another site or in another pose or cell.", "The layer with a hole lies 0.5 eV above the best packing of as many molecules, and one of its face's atoms is 3.3 Å from its place on the clean face. So the hole may be more reactive than a site that was never filled."]}}}, "precursor_on_a_full_layer": {"O-covered W": {"cell": "1.70 nm², with 186 atoms in the slab and its layer, 2×2 k-points and a cutoff of 540 eV", "not_searched": ["The clean face's reaction Ru(EtCp)₂ → Ru(EtCp)* + EtCp* wasn't searched here.", "The clean face's reaction Ru(EtCp)₂ → C₁₄H₁₇Ru* + H*, by C–H scission, with the H going to the face's O wasn't searched here."], "whole_molecule": {"held_by": "no bond or hydrogen bond, going by distances", "shortest_distances_Å": {"its C to an inhibitor's H": 2.64}, "height_of_its_Ru_above_the_undisturbed_layer's_highest_heavy_atom_Å": 3.2, "bader_charge_of_the_bound_molecule_e": 0.0, "binding_energy_eV": {"r²SCAN+rVV10": -0.57, "rev-vdW-DF2": -0.45, "optB88-vdW": -0.66, "spread": "0.21 eV (37%)"}, "vibrations": "estimated", "desorption": {"log10_rate_constant_per_second": {"r²SCAN+rVV10": [12.8, "at once", "at once"], "rev-vdW-DF2": ["at once", "at once", "at once"], "optB88-vdW": [11.7, 13.0, "at once"]}}}, "fastest_reaction_by_r²SCAN+rVV10_at_250_C": {"equation": "Ru(EtCp)₂ → C₁₄H₁₇Ru* + H*, by C–H scission, on the face's metal atoms", "doubts": ["Some of these results are doubtful; see the notes after them."], "sort": "scission of one of its C–H bonds on the face's metal atoms", "lengths_at_its_top_Å": {"C–H, parting": 1.66}, "barrier_eV": {"r²SCAN+rVV10": 2.45, "rev-vdW-DF2": 2.59, "optB88-vdW": 2.51, "spread": "0.14 eV (6%)"}, "reaction_energy_eV": {"r²SCAN+rVV10": 1.62, "rev-vdW-DF2": 1.92, "optB88-vdW": 1.59, "spread": "0.33 eV (20%)"}, "vibrations": "estimated", "log10_prefactor_per_second_at_250_C": 12.0, "notes_on_the_results": {"doubts": ["By r²SCAN+rVV10 at 250 °C its H could return within a second, so its rate holds only if that H is carried off.", "Its saddle wasn't followed down to the reactants and the products.", "The search moved inhibitors by up to 2.7 Å across the face, and the energies include that. No barrier to those moves was calculated, so the layer may block more than this shows."]}}, "log10_rate_of_the_fastest_reaction_per_site_per_second": {"r²SCAN+rVV10": [-24.1, -20.0, -17.1], "rev-vdW-DF2": [-27.1, -22.4, -19.2], "optB88-vdW": [-23.7, -19.6, -16.8], "spread": [3.4, 2.8, 2.4]}}, "SiOCH": "It wasn't calculated, since this layer isn't shown to stay at any of these temperatures, by any of the methods."}, "precursor_on_a_layer_with_one_molecule_missing": {"O-covered W": {"cell": "1.70 nm², with 173 atoms in the slab and its layer, 2×2 k-points and a cutoff of 540 eV", "not_searched": ["The clean face's reaction Ru(EtCp)₂ → Ru(EtCp)* + EtCp* wasn't searched here.", "The clean face's reaction Ru(EtCp)₂ → C₁₄H₁₇Ru* + H*, by C–H scission, with the H going to the face's O wasn't searched here."], "whole_molecule": {"held_by": "no bond or hydrogen bond, going by distances", "shortest_distances_Å": {"its H to an inhibitor's H": 1.83}, "height_of_its_Ru_above_the_undisturbed_layer's_highest_heavy_atom_Å": 0.6, "bader_charge_of_the_bound_molecule_e": 0.01, "binding_energy_eV": {"r²SCAN+rVV10": -1.2, "rev-vdW-DF2": -0.98, "optB88-vdW": -1.38, "spread": "0.40 eV (33%)"}, "vibrations": "estimated", "desorption": {"log10_prefactor_per_second_at_250_C": 18.2, "log10_rate_constant_per_second": {"r²SCAN+rVV10": [5.3, 7.8, 9.5], "rev-vdW-DF2": [7.9, 9.9, 11.2], "optB88-vdW": [3.1, 6.0, 7.9], "spread": [4.8, 3.9, 3.3]}}}, "fastest_reaction_by_r²SCAN+rVV10_at_250_C": {"equation": "Ru(EtCp)₂ → C₁₄H₁₇Ru* + H*, by C–H scission, on the face's metal atoms", "doubts": ["Some of these results are doubtful; see the notes after them."], "sort": "scission of one of its C–H bonds on the face's metal atoms", "lengths_at_its_top_Å": {"C–H, parting": 1.56}, "barrier_eV": {"r²SCAN+rVV10": 1.32, "rev-vdW-DF2": 1.32, "optB88-vdW": 1.46, "spread": "0.14 eV (11%)"}, "reaction_energy_eV": {"r²SCAN+rVV10": -1.02, "rev-vdW-DF2": -0.67, "optB88-vdW": -0.86, "spread": "0.35 eV (34%)"}, "vibrations": "estimated", "log10_prefactor_per_second_at_250_C": 12.5, "notes_on_the_results": {"doubts": ["By r²SCAN+rVV10 at 250 °C its H could return within a second, so its rate holds only if that H is carried off."]}}, "log10_rate_of_the_fastest_reaction_per_site_per_second": {"r²SCAN+rVV10": [-2.6, -2.5, -2.4], "rev-vdW-DF2": [-5.2, -4.6, -4.1], "optB88-vdW": [-3.2, -2.1, -2.0], "spread": [2.6, 2.5, 2.1]}}, "SiOCH": "It wasn't calculated, since this layer isn't shown to stay at any of these temperatures, by any of the methods."}, "comparison": {"about": "These are calculated steps on ideal slabs, and no forecast of whether or where a film grows, even where the methods agree. A rule that we built on such steps called 22 of 50 published cases of selective deposition rightly (44%), where always saying “no selectivity” gets 25. What follows comes from the same states as the rates above. The precursor's uptake is how often an empty site gains it for at least a second. Where the bound molecule stays that long, every collision is assumed to count, less any that a calculated saddle before that state turns back. Otherwise it's the collisions times the chance of its likeliest reaction that leaves its central atom there. It has a range where a product can fall back or carry that atom off, or where the whole molecule, if it ignored its neighbours, would fill most sites but leaves within a second, as the further step that uses that state up takes a second or no time. Where r²SCAN+rVV10 has a by-product leave within that second, its calculated exit is the further step, and gives no range. By our own criterion the inhibitor stays where a lone molecule takes the layer's form within 100 s at 100 Pa, and then can't return to the gas within a second. A form that loses an H to a metal, or an acidic one to a bare metallic nitride's N or a metal's adsorbed O (whose hop to the metal is assumed), stays instead unless it's over 0.2 eV uphill in free energy, with that H adsorbed or gone as H₂ at 0.1 Pa, and always where we lack the H's energy. The layer is then taken to be complete, unless heat removes one of its molecules, or takes one over the top of a scission on a metal (other than a β hydrogen's), within a second, which may only thin it, and the precursor then has no rate. Nor has it where a form that wouldn't last crosses such a top, or loses one of two fragments other than H, sooner than it returns to the gas. Otherwise, where no form stays the surface is taken to be clean, though a few molecules may still break there, and where only another form does, whose layer wasn't calculated, the precursor has no rate. A layer is full by our own cut-off on what a further molecule gains, and a missing molecule's site is as it was before the inhibitor came. Further bonds, cross-links and reactions of a molecule's leftover ligands are left out, and only a few sorts of loss were searched. A form that has given off a by-product is assumed not to return, though on a hydroxylated oxide it might, by taking a neighbouring OH's proton.", "the_inhibitor's_fate": {"O-covered W": {"note": "These leave out its decomposition, which has no calculated rate.", "r²SCAN+rVV10": ["stays unless it decomposes", "stays unless it decomposes", "stays unless it decomposes"], "rev-vdW-DF2": ["stays unless it decomposes", "stays unless it decomposes", "stays unless it decomposes"], "optB88-vdW": ["stays unless it decomposes", "stays unless it decomposes", "stays unless it decomposes"]}, "SiOCH": {"r²SCAN+rVV10": ["doesn't stay by the paths that were found", "doesn't stay by the paths that were found", "doesn't stay"], "rev-vdW-DF2": ["doesn't stay by the paths that were found", "doesn't stay by the paths that were found", "doesn't stay"], "optB88-vdW": ["doesn't stay by the paths that were found", "doesn't stay by the paths that were found", "doesn't stay"], "HSE06-D3(BJ)": ["doesn't stay by the paths that were found", "doesn't stay by the paths that were found", "doesn't stay"], "ωB97M-V": ["doesn't stay by the paths that were found", "doesn't stay by the paths that were found", "doesn't stay"]}}, "log10_of_the_precursor's_uptake_on_O-covered W_over_that_on_SiOCH": {"without the inhibitor": {"r²SCAN+rVV10": ["18.8 to 22.8", 18.4, 15.0], "rev-vdW-DF2": ["17.7 to 21.9", "15.7 to 17.1", "12.6 to 13.8"], "optB88-vdW": ["14.3 to 17.9", 14.0, "11.1 to 12.1"], "spread": [4.9, 4.4, 3.9]}}, "at_250_C": {"the inhibitor": "By r²SCAN+rVV10, on O-covered W the inhibitor stays unless it decomposes, and on SiOCH it doesn't stay by the paths that were found. On O-covered W the layer's form lasts only if the H that it loses is carried off. On O-covered W no rate is given for the layer's loss by heat or H₂. ", "without the inhibitor": "By r²SCAN+rVV10, on O-covered W the precursor is taken up by reacting (Ru(EtCp)₂ → C₁₄H₁₇Ru* + H*, by C–H scission, on the face's metal atoms), at about 10^4 s⁻¹. On O-covered W that holds only if the H that it loses doesn't return. On SiOCH the precursor is taken up by reacting (O–H* + Ru(EtCp)₂ → O–Ru(EtCp)* + EtCpH), at under 10^-10 s⁻¹. On SiOCH part of that reaction's way has no calculated top, so the rate may be too high. Its calculated uptake is at least tenfold faster on O-covered W by all 3 methods."}}, "run_times": {"about": "Measured hours of all the calculations that this pair draws on, most of which other records share. A card is a GPU.", "programs": ["dft", "dft", "PET-MAD-S 1.6.0", "dft-python", "simple-dftd3 1.7"], "r²SCAN+rVV10": {"core_hours": 1995.98, "card_hours": 0.04}, "rev-vdW-DF2": {"core_hours": 187.16}, "optB88-vdW": {"core_hours": 228.97}, "HSE06-D3(BJ)": {"core_hours": 0.24, "card_hours": 0.1}, "ωB97M-V": {"core_hours": 0.56, "card_hours": 0.22}, "searches, and other runs": {"core_hours": 584.62, "card_hours": 0.25}}}